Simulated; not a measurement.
{"formula": "HgSe", "space_group": "F-43m", "property": "barrier to an atom's migration", "of": {"atom": "Se", "mechanism": "vacancy", "path": "the easiest"}, "method": {"name": "r²SCAN+rVV10 in a supercell, on paths from nudged elastic bands in the learned potential PET-MAD", "program": "The DFT code, with UPET 0.3.1 and ASE 3.30 for the paths", "known_error": ""}, "notes": ["The barrier is the least energy, above the lowest form of one isolated vacancy, at which the hops that were found join into an endless path. The energy to make the vacancy, its binding to other defects, and zero-point motion are left out.", "The supercell has 54 atoms and repeats every 13.0 Å, with the crystal's lattice held. The vacancy is neutral, since the crystal comes out as a metal. If the real one has a gap, its vacancy may be charged, and have another barrier.", "The potential's own figures come from structures that the learned potential PET-MAD relaxed and DFT didn't. The potential was trained on r²SCAN.", "The search follows a limited number of forms and hops, and can miss a lower path.", "Fixed settings of the search for hops, unless a run says otherwise: BFGS relaxes the defect's forms to 0.015 eV/Å or for 150 steps, whichever comes first. Each hop is first relaxed halfway along, in up to 5 of the roomiest ways past the atoms in between. Only hops that may bear on a barrier, and a few more, get a band, by one of those ways. Another way gets one only if its middle lies below that band's top, so a lower way can be missed. A band starts with 5 to 9 images between its ends, and has springs of 1 eV/Å² and the improved tangent. FIRE moves it to 0.3 eV/Å or for 25 steps, and then, with its top image climbing and looser limits for the others, to 0.04 eV/Å or for 80 steps. A band that passes a resting place is split there. A top image that hasn't settled is then moved on its own, by BFGS. A hop is given up if its ends relax to other places, if over 0.12 eV/Å is left on its top image, or if an atom jumps over 2.2 Å between images. In a larger cell BFGS relaxes each form and saddle to 0.01 eV/Å or for 110 steps, with a saddle kept from moving along its unstable mode, or along its band if none is found. It counts as lost there if its fastest atom's distance to one of its 4 nearest neighbours changes by over 0.3 Å. Any band still running 120 minutes into the search is stopped, and so is any relaxation at 180 minutes.", "Fixed settings of the denser bands in PET-MAD: up to 12 hops that still have no saddle, and may decide the easiest path or the barrier that was asked for, get such bands from two starts, and keep the lower. Those have 7 to 35 images between their ends, whatever number the run has set, and springs of 5 eV/Å². FIRE moves them whole for up to 250 steps, and only then do their top images climb, by BFGS. They are given up 220 minutes into the search, and in this potential the search's other two limits on time are 180 minutes longer than usual.", "Fixed settings of DFT's correction of a hop: it takes up to 10 quasi-Newton steps, which start from the potential's force constants and move no atom over 0.2 Å. They end once the next is predicted to change the energy by under 0.02 eV, or 0.06 after the last that is allowed, and that change is added. A saddle whose first forces reach 0.15 eV/Å (rms) is also tested by a step off it, if any step is left.", "The values leave out spin–orbit coupling.", "The remaining notes are on the crystal's structure and ground state.", "A real form can lie above another if it is made at high pressure or temperature. DFT can also misrank two forms, as r²SCAN puts rutile above anatase, and hcp Co above bcc."], "caution": "Some of these results are doubtful; see the notes after them.", "structure": {"cell": {"a": 6.145}, "sites": [["Hg", "4a", 0, 0, 0], ["Se", "4c", 0.25, 0.25, 0.25]], "relaxed_in": "r²SCAN+rVV10", "starting_structure": "a measured one from the Crystallography Open Database"}, "values": {"barrier_eV": 0.72, "path_crosses_the_crystal": "in all three directions", "hops_calculated_in_DFT": [{"between": "two Se sites", "length_Å": 4.34, "direction": "along ⟨110⟩", "saddle_above_the_lowest_form_eV": 0.72}], "neighbours_of_the_moving_atom": {"at_the_limiting_saddle": "3 Hg at 2.58 to 2.75 Å, 1 more Hg at 3.35 Å and 2 Se at 3.57 to 3.71 Å", "nearest_other_atom_there": "Hg at 3.79 Å", "nearest_Hg_there_had_they_not_moved": "2.06 to 3.37 Å", "nearest_Hg_when_it_is_on_its_lattice_site": "4 at 2.66 Å"}, "by_the_learned_potential_alone": {"barrier_without_size_correction_eV": 0.88, "energies_along_the_limiting_hop_without_size_correction_eV": [0.0, 0.07, 0.51, 0.6, 0.83, 0.88, 0.78, 0.66, 0.58, 0.14, 0.0], "limiting_hop_bows_by_Å": 0.5}}, "ground_state": {"method": "r²SCAN+rVV10", "program": "dft", "energy_above_hull_meV_per_atom": 24, "magnetic_order": "none"}, "notes_on_the_results": {"notes": ["For the vacancy, DFT's energy is that of a structure which the potential relaxed and DFT didn't, since DFT's forces on it were already small.", "The barrier isn't corrected for the strain between the defect and its periodic copies, which is often worth 0.1 eV. The potential's correction, from a cell of 324 atoms (22.6 Å), wasn't applied, since not every form and saddle could be followed into that cell.", "On the potential's vacancy and saddle, r²SCAN+rVV10 found forces of 0.04 eV/Å (rms). Relaxing the saddle in r²SCAN+rVV10 moved atoms by up to 0.12 Å. That took 1 step for the saddle.", "Of 2 candidate hops, the potential has a finished band for 1. Those with no finished band include one of 6.14 Å along ⟨100⟩, whose roughly relaxed middle lies at 2.80 eV.", "To the potential this lattice is squeezed, with a mean pressure of 1.3 GPa, which can shift its own values.", "In the supercell the potential has 0.88 eV for the saddle that limits its own easiest path, and on the same structures, with no atom moved, a second potential, PET-OMat, has 0.59 eV.", "The remaining notes are on the crystal's structure and ground state.", "The crystal lies 24 meV per atom above another structure of this formula, one from the Materials Project in space group P3_221.", "The ground state's bands, in r²SCAN+rVV10, touch or overlap only slightly, and that functional can close a real gap."]}, "run_times": {"this_property": ["The learned potential PET-MAD, relaxations and nudged elastic bands for a vacancy's hops, then single points of the smaller cell in PET-OMat (53 atoms, at least 1 path, minima and saddles relaxed again with 323 atoms): 9.6 min on 16 vCPUs (AMD EPYC).", "The learned potential PET-MAD, finite-difference Hessian to precondition DFT's steps, 2 runs (53 atoms): 53 to 55 s each on 4 vCPUs (AMD EPYC).", "r²SCAN+rVV10 single point, 3 runs (53 atoms, 4×4×4 k-mesh): 2.7 to 4.6 min each on 16 vCPUs, summing to 11 min.", "Together these used 5.7 vCPU-hours."]}}